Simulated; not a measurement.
{"formula": "Hf3PSe3", "space_group": "I4_132", "property": "orbital make-up of the electronic states", "method": {"name": "r²SCAN, with Löwdin's projections of the states", "program": "our DFT code", "known_error": "In our tests on 61 crystals, our DFT code and VASP agreed within 0.05 eV on a centre and 1 point on a share nine times in ten, but another choice of orbitals often changes a share by 10 to 60% of itself, and typically moves a centre by 0.1 eV, or by 0.3 for an early metal's d and 0.7 for a metal's p."}, "notes": ["Our DFT code projects the states on free atoms' orbitals, made orthogonal by Löwdin's method, and our own script averages over energy, so counts and shares are approximate.", "A shell's centre is the mean energy of the middle 80% of its filled states, over all its element's atoms, and its marks are the means around their 10% and 90% points. Its count includes its share of the bonds, so a formally empty shell has one too.", "Energies are from the valence-band top, and states are counted down to −17 eV. A shell may have gaps between its marks, so its centre is a mean and needn't be a level. Weight in a distant band can pull a mark far out, and the centre too.", "The shares of the highest filled and the lowest empty state are means over any states that are degenerate with them. Those within 0.3 eV can differ, since a flatter band nearby can outweigh that state.", "The rest of the states lies in shells that aren't named, such as most elements' outer s, or in no orbital, as between the atoms. Most metals' empty p shells aren't projected on, so their neighbours' counts and shares take in part of that weight.", "These states are calculated without spin–orbit coupling, which would split Hf 5d and Se 4p, and could mix or swap the make-up of the band edges."], "caution": "The crystal's structure or ground state is in some doubt; see the notes after the results.", "values": {"filled_shells": {"Hf 5d": {"electrons_per_atom": 3.0, "centre_eV": null, "lower_mark_eV": null, "upper_mark_eV": -0.6}, "P 3p": {"electrons_per_atom": 3.7, "centre_eV": -4.93, "lower_mark_eV": -6.6, "upper_mark_eV": -3.3}, "Se 4p": {"electrons_per_atom": 4.5, "centre_eV": -3.95, "lower_mark_eV": -5.8, "upper_mark_eV": -2.1}}, "shares_within_0.3_eV_of_the_valence_band_top_percent": {"Hf 5d": 72, "Se 4p": 22, "P 3p": 1, "the rest": 5}, "shares_within_0.3_eV_of_the_conduction_band_bottom_percent": {"Hf 5d": 76, "Se 4p": 12, "P 3p": 2, "the rest": 9}, "shares_of_the_highest_filled_state_percent": {"Hf 5d": 73, "Se 4p": 22, "P 3p": 1, "the rest": 5}, "shares_of_the_lowest_empty_state_percent": {"Hf 5d": 71, "Se 4p": 15, "P 3p": 2, "the rest": 13}}, "structure": {"cell": {"a": 10.597}, "sites": [["Hf", "24g", 0.125, 0.1136, 0.3636], ["P", "8a", 0.125, 0.125, 0.125], ["Se", "24h", 0.125, 0.3788, 0.8712]], "relaxed_in": "r²SCAN", "starting_structure": "a calculated one from the Alexandria database"}, "ground_state": {"method": "r²SCAN", "program": "our DFT code", "energy_above_hull_meV_per_atom": 0, "magnetic_order": "none"}, "notes_on_the_results": {"notes": ["Part of Hf 5d lies far down, among the s bands, which pull its lower mark down to −10.2 eV, and can pull its centre too, which comes out at −3.87 eV, so neither is given as a value.", "The remaining notes are on the crystal's structure and ground state.", "In r²SCAN, a gap as narrow as this crystal's is often half the real one, or less."]}, "run_times": {"this_property": ["Our DFT code, r²SCAN single point with density of states (28 atoms, 4×4×4 k-mesh, 8×8×8 k-mesh for the density of states): 3.2 min on 16 vCPUs (Intel Xeon)."]}}